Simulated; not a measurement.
{"formula": "CoSe2", "space_group": "Pa-3", "property": "relaxed structure and ground state", "method": {"name": "OFR2", "program": "VASP 6.6.1", "in_general": "The crystal is relaxed with density functional theory in VASP, a plane-wave PAW code, using OFR2, a meta-GGA functional that takes the density's Laplacian in place of the orbitals' kinetic energy, with spin. DFT starts from a learned potential's guess (PET-MAD or PET-OMat) where that lies near the starting structure, and from the starting structure too where the guess goes far. A few collinear magnetic orders are tried wherever a moment survives, and the relaxation keeps the starting symmetry unless such an order lowers it. All this is at 0 K, for perfectly ordered crystals, without zero-point energy, spin–orbit coupling, a Hubbard U or long-range dispersion forces. VASP gives the energies, forces and stresses, and our own optimiser moves the atoms and the cell, with the stress corrected for the finite cutoff. In our tests 14 of 17 magnets with up to four atoms gave a result, for 4 to 38 core-hours each, and most larger ones hadn't after three hours on 16 CPUs. Its stress missed its energy's slope by enough to move the volumes of elemental H, Mn and Fe by 4 to 5%, and its forces on Zr were noisy by up to 0.08 eV/Å. Two elements that it doesn't take here converged in it to energies that seem too low by over 0.1 eV per atom, and a compound could do the same.", "caveats": ["The ground state's runs didn't search the filling of the open d or f shell, so a state of lower energy, perhaps with a gap, may have been missed.", "In our tests this functional took one or more elements, which it isn't run on, to energies that seem too low by over 0.1 eV per atom. A compound could do the same."]}, "values": {"volume_Å3_per_atom": 16.29, "density_g_per_cm3": 7.37, "formation_energy_eV_per_atom": -0.372, "band_gap_eV": 0.0, "magnetic_order": "ferromagnetic", "net_spin_moment_μB_per_formula_unit": 0.97, "largest_atomic_spin_moment_μB": 0.93}, "structure": {"cell": {"a": 5.803}, "sites": [["Co", "4a", 0, 0, 0], ["Se", "8c", 0.3762, 0.3762, 0.3762]], "relaxed_in": "OFR2", "starting_structure": "a measured one from the Crystallography Open Database", "before_relaxation": {"space_group": "Pa-3", "cell": {"a": 5.859}, "sites": [["Co", "4a", 0, 0, 0], ["Se", "8c", 0.3795, 0.3795, 0.3795]]}}, "measured": ["Measured at an unlisted temperature: a = 5.859 Å (Acta Chemica Scandinavica, 1969; COD 9012536). The relaxed volume is 2.8% smaller. In the measured cell, the relaxed fractional coordinates put every atom within 0.04 Å of its measured place."], "notes_on_the_results": {"notes": ["Relaxed CoSe₂: space group Pa-3, 12 atoms in the primitive cell, 16.29 Å³ per atom, 7.37 g/cm³", "Neighbours: Co has 6 Se at 2.41 Å [CoSe₆ octahedron, angles 85 to 95°]. Se has 3 Co at 2.41 Å and 1 Se at 2.49 Å.", "Formation energy: −0.372 eV per atom, from ferromagnetic hcp Co (space group P6_3/mmc) and trigonal Se (space group P3_121).", "Magnetism: ferromagnetic, with a net moment of 0.97 μB per formula unit (μ₀M = 0.231 T). The moments within atomic spheres, whose radii are about 0.4 of each atom's shortest bond and so grow with it, are Co 0.93 μB.", "This is the lowest state found from 13 collinear starts. On the structure relaxed from parallel spins, rougher runs with fewer k-points give the states these energies in meV per Co, by the share of Co–Co pairs that are opposed: parallel, 0; 1/4 at 4.10 Å, +29; 1/3 at 4.10 Å, +34; half at 4.10 Å (0.7 μB on Co), +53. With each relaxed and with the full k-points, the best other state, which has no moments, lies 71 meV per Co higher. An order that turns over less often, as with two layers up and two down, or unevenly, as with one spin in four, lies closer to parallel spins, at +37 meV per Co with the full k-points, but isn't counted as the best other state. At least one more order whose period is longer than the shortest in its direction lies closer too, and isn't counted either. The list leaves out further states, from +73 up.", "Band gap (OFR2): none, so it is a metal. The density of states at the Fermi level, averaged over about 0.1 eV, is 0.31 per eV per atom. Its spin polarisation is 80%, in favour of the majority spin."]}, "run_times": {"this_calculation": ["VASP, OFR2 single point, 6 runs (12 atoms): from 1.7 min (128 k-points, light settings) to 11 min (32 k-points, spin-polarised, light settings) on 4 vCPUs, summing to 33 min.", "VASP, OFR2 single point, 13 runs (spin-polarised): from 3.6 min (12 atoms, 108 k-points, light settings) to 29 min (24 atoms, 144 k-points) on 16 vCPUs, summing to 2.3 h.", "VASP, OFR2 single point (48 atoms, 64 k-points, spin-polarised): 43 min on 32 vCPUs (AMD EPYC).", "The learned potential PET-OMat, finite-difference Hessian to precondition DFT's relaxation, 7 runs: from 8 s (12 atoms) to 14 s (48 atoms) on 4 vCPUs (AMD EPYC), summing to 74 s.", "VASP, OFR2 relaxation, 3 runs (12 atoms, 5×5×5 k-mesh): from 3.6 min (4 steps) to 8.9 min (spin-polarised, 4 steps) on 16 vCPUs, summing to 16 min.", "VASP, OFR2 relaxation, 4 runs (spin-polarised): from 7.0 min (12 atoms, 5×5×5 k-mesh, 4 steps) to 53 min (48 atoms, 32 k-points, 3 steps) on 32 vCPUs (AMD EPYC), summing to 85 min.", "VASP, OFR2 single point with band energies, 2 runs (12 atoms, 250 k-points, bands at 65 k-points, spin-polarised): 5.1 to 7.8 min each on 16 vCPUs.", "Together these used 115 vCPU-hours."]}}